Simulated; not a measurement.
{"formula": "CsPu2Cl7", "space_group": "Cmmm", "property": "orbital make-up of the electronic states", "method": {"name": "r²SCAN+U (U = 1 eV on Pu), with Löwdin's projections of the states", "program": "dft", "known_error": "We haven't tested it with a U on an f shell, and without a U another choice of orbitals often changes a share by 10 to 60% of itself, and typically moves a centre by 0.1 eV, or by 0.3 for an early metal's d and 0.7 for a metal's p."}, "notes": ["The DFT code projects the states on free atoms' orbitals, made orthogonal by Löwdin's method, and our own script averages over energy, so counts and shares are approximate.", "A shell's centre is the mean energy of the middle 80% of its filled states, over all its element's atoms, and its marks are the means around their 10% and 90% points. Its count includes its share of the bonds, so a formally empty shell has one too.", "Energies are from the valence-band top, and states are counted down to −12 eV, or −17 for Cs 5p, Pu 6d and Cl 3p. A shell may have gaps between its marks, so its centre is a mean and needn't be a level. Weight in a distant band can pull a mark far out, and the centre too.", "The U lowers the filled states of the shell that it acts on and raises the empty ones, so these figures depend on its size.", "In reality the 5f states of Pu are much changed by spin–orbit coupling and by correlation, which are left out, so their figures are only a rough guide.", "The shares of the highest filled and the lowest empty state are means over any states that are degenerate with them. Those within 0.3 eV can differ, since a flatter band nearby can outweigh that state.", "The rest of the states lies in shells that aren't named, such as most elements' outer s, or in no orbital, as between the atoms. Most metals' empty p shells aren't projected on, so their neighbours' counts and shares take in part of that weight.", "The empty d shell of Cs isn't projected on, so the other atoms' shares take in part of that weight.", "The d shell of Pu is wide enough to take in part of the neighbours' states, so its weight in the filled states can be too high.", "These states are calculated without spin–orbit coupling, which would split Cs 5p.", "The remaining notes are on the crystal's structure and ground state.", "With spin–orbit coupling a gap in r²SCAN+U is usually too narrow, so it needn't be nearer the real one than the gap without.", "r²SCAN+U can choose the wrong magnetic order, or give one to a crystal that really has none."], "caution": "The crystal's structure or ground state is in some doubt; see the notes after the results.", "values": {"filled_shells": {"Cs 5p": {"electrons_per_atom": 6.0, "centre_eV": -7.38, "lower_mark_eV": -7.4, "upper_mark_eV": -7.3}, "Pu 6d": {"electrons_per_atom": 1.8, "centre_eV": null, "lower_mark_eV": null, "upper_mark_eV": -2.4}, "Pu 5f": {"electrons_per_atom": 5.2, "centre_eV": -0.57, "lower_mark_eV": -2.3, "upper_mark_eV": 0.0}, "Cl 3p": {"electrons_per_atom": 5.4, "centre_eV": -2.59, "lower_mark_eV": -3.8, "upper_mark_eV": -1.6}}, "shares_within_0.3_eV_of_the_valence_band_top_percent": {"Pu 5f": 95, "Cl 3p": 4, "the rest": 1}, "shares_within_0.3_eV_of_the_conduction_band_bottom_percent": {"Pu 5f": 93, "Cl 3p": 4, "Pu 6d": 1, "the rest": 2}, "shares_of_the_highest_filled_state_percent": {"Pu 5f": 90, "Cl 3p": 9, "the rest": 1}, "shares_of_the_lowest_empty_state_percent": {"Pu 5f": 95, "Cl 3p": 3, "Pu 6d": 2, "the rest": 1}}, "structure": {"cell": {"a": 8.704, "b": 14.147, "c": 5.452}, "sites": [["Cs", "2a", 0, 0, 0], ["Pu", "4j", 0, 0.3046, 0.5], ["Cl", "2c", 0.5, 0, 0.5], ["Cl", "4i", 0, 0.292, 0], ["Cl", "8q", 0.1874, 0.1406, 0.5]], "relaxed_in": "r²SCAN+U (U = 1 eV on Pu)", "starting_structure": "a calculated one from the Open Quantum Materials Database"}, "ground_state": {"method": "r²SCAN+U", "program": "dft", "energy_above_hull_meV_per_atom": 6, "magnetic_order": "antiferromagnetic"}, "notes_on_the_results": {"notes": ["Part of Pu 6d lies far down, among the s bands, which pull its lower mark down to −14.8 eV, and can pull its centre too, which comes out at −5.69 eV, so neither is given as a value.", "The highest energy at which Cs 5p holds most of the states is −7.28 eV, and the next band begins 2.60 eV above that.", "The remaining notes are on the crystal's structure and ground state.", "The ground state's moments on plutonium are the spins alone, without the orbital moments that spin–orbit coupling brings. The real moments on plutonium, and their order, may be quite different, or they may vanish.", "The electrons with a U may settle in several states, and this is the lowest that a search found in this cell."]}, "run_times": {"this_property": ["r²SCAN+U single point with density of states (20 atoms, 36 k-points, 392-point k-mesh for the density of states, spin-polarised): 7.4 min on 16 vCPUs (Intel Xeon)."]}}